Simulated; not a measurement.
{"formula": "Tl2PdBrCl3", "space_group": "Amm2", "property": "band gap", "method": {"name": "HSE06, without phonons or spin–orbit coupling, but for the values that name the coupling", "program": "dft", "known_error": "We have no test on such crystals, and in our tests on nine compounds of Pd, Pt or Ir without moments, none an oxide, fluoride or chloride, HSE06 missed the measured gap by 0.3 eV on average, either way."}, "notes": ["The change that spin–orbit coupling makes to the gap is from HSE06 made self-consistent with it.", "In our tests on five halides of Tl or Pb, HSE06's gap with the coupling was 0.4 to 1.0 eV narrower than the measured one.", "Coordinates of k are in the reciprocal axes of the conventional cell."], "values": {"band_gap_eV": 1.73, "gap_type": "indirect", "valence_top_at": "Γ", "conduction_bottom_at": "zone-boundary point k = (0, 1, 0)", "least_direct_gap_eV": 2.49, "least_direct_gap_at": "zone-boundary point k = (0, 1, 0)", "band_gap_with_spin_orbit_eV": 1.71, "least_direct_gap_with_spin_orbit_eV": 2.45}, "structure": {"cell": {"a": 4.167, "b": 10.334, "c": 9.893}, "sites": [["Tl", "4d", 0, 0.2417, 0], ["Pd", "2b", 0.5, 0, 0.2513], ["Br", "2b", 0.5, 0, 0.498], ["Cl", "2b", 0.5, 0, 0.0157], ["Cl", "4e", 0.5, 0.2239, 0.2508]], "relaxed_in": "r²SCAN+rVV10", "starting_structure": "a calculated one from the Open Quantum Materials Database"}, "ground_state": {"method": "r²SCAN+rVV10", "program": "dft", "energy_above_hull_meV_per_atom": 12, "band_gap_eV": 0.84, "band_gap_with_spin_orbit_eV": 0.82, "magnetic_order": "none"}, "run_times": {"this_property": ["HSE06 single point with band energies (7 atoms, 105 k-points, bands at 3 k-points): 15 s on 16 vCPUs (AMD EPYC).", "HSE06 single point (7 atoms, 16 k-points): 8 s on 16 vCPUs (Intel Xeon).", "HSE06+SOC single point (7 atoms, 16 k-points): 23 s on 16 vCPUs (AMD EPYC).", "Together these used 12 vCPU-minutes."]}}